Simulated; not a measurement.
{"material": "monolayer ZrS₂ on AuAl₂(111)", "family": "contacts to monolayer semiconductors", "design": {"channel": "ZrS2", "contact": "AuAl2", "face": null}, "system": "monolayer ZrS₂ on AuAl₂(111)", "channel": "ZrS₂", "contact": "AuAl₂", "contact_structure": "fluorite", "contact_face": "(111)", "method": "One unstrained sheet on a slab of the contact, relaxed in r²SCAN+rVV10 by our DFT code, with 0.1 eV of Gaussian smearing, from a structure that the learned potential PET-MAD had chosen and relaxed. The Fermi level and the electrostatic potential are from r²SCAN+rVV10 single points in our DFT code. The work of separation is from r²SCAN+rVV10 single points on the whole and its two parts, in our DFT code. The free sheet's HSE06 band edges, from our DFT code, with corrections for spin–orbit coupling and the k-mesh from r²SCAN+rVV10 in VASP 6.6.1 (our patched build), are placed by the electrostatic potential at the sheet's innermost atoms. The values are the cells' weighted mean. The sheet can shift the work function even of this contact's underside, so that is taken from a single point on each bare slab, with the contact's atoms left in place, in r²SCAN+rVV10 in our DFT code. The change in the vacuum level is counted from that bare underside too, so it includes any change that the sheet makes by moving the contact's top atoms.", "check_against_measurements": {"summary": "Against published spectra of 18 monolayers on clean conductors (such as those of Bruix et al.), hole barriers were 0.20 eV off (root mean square, and 0.64 at worst), and the change from one channel to another 0.13 eV off, while three monolayer transistors' electron barriers (Xing et al. and Liu et al.) were 0.16 to 0.63 eV under the calculated ones. The change from one contact to another is much less sure: in those spectra it was 0.23 eV off, no better than predicting no change (0.20), and in devices, mostly of thicker flakes that were calculated as one sheet, it was 0.34 eV off against 0.42, a gain that rests on one laboratory's series, with only 5 of 14 large calculated changes measured at half their size or more. One more measured contact gave no result, as its relaxation didn't settle. A later comparison, with one spectrum each of MoSSe, WSSe, PtTe₂, phosphorene, arsenene and PbI₂ (such as that of Sakano et al.), was worse: their hole barriers were 0.38 eV off (0.73 for phosphorene), and a change of channel 0.41 eV, against 0.73 for predicting none. Beyond those, only the dichalcogenides of Mo and W, PtSe₂, InSe and GaSe were compared. The other properties, the metallic compounds and most of the other contacts weren't.", "properties": {"electron barrier": {"bar": "missed, with an error of 0.23 eV in a change of contact in spectra, against 0.20 for predicting no change, though it met the bar in devices and, over all the spectra, for a change of channel", "least_change_taken_as_resolved": "0.45 eV"}, "hole barrier": {"bar": "missed, with an error of 0.23 eV in a change of contact in spectra, against 0.20 for predicting no change, though it met the bar in devices and, over all the spectra, for a change of channel", "least_change_taken_as_resolved": "0.45 eV"}}, "failed": {"a barrier's change between two contacts, against spectra": "an error in a change of 0.23 eV, against a bar of 0.40 and 0.20 for predicting no change, though it beat that against devices"}}, "limits": "This is an ideal, clean and static contact to an undoped sheet, unlike a metal that is evaporated straight onto one. The free sheet's edges are moved rigidly, which leaves out the contact's screening of the gap and the mixing of their states. Barriers read from transistors can be far lower. Only pure Fe, Co and Ni have spin, and no charge density wave is looked for, though a contact's free top layer can relax into one. A thin slab's work function and the change in its vacuum level swing with its thickness, and the sheet can settle differently on each slab. Here the two slabs' changes are 0.11 eV apart (2.6% of the work function).", "caution": "Some of these results are doubtful; see the notes after them.", "definitions": "The electron barrier is the sheet's conduction edge less the Fermi level, and the hole barrier the Fermi level less its valence edge. The spacing is between the two facing planes of atoms. The work of separation parts the two without letting either relax.", "free_sheet": {"structure": "1T", "lattice_A": [3.678, 3.678], "ionisation_energy_eV": 7.059, "electron_affinity_eV": 5.073}, "values": {"electron_barrier_eV": 0.333, "hole_barrier_eV": 1.653, "work_function_of_slab_underside_eV": 4.346, "vacuum_level_change_on_adding_sheet_eV": 0.881, "rigid_work_of_separation_J_per_m2": 1.02, "spacing_between_outer_planes_A": 2.256}, "cells": [{"contact_thickness": "9 planes", "contact_strains": [0.0017, 0.0017], "area_A2": 46.86, "weight": 0.5, "values": {"electron_barrier_eV": 0.318, "hole_barrier_eV": 1.668, "work_function_of_slab_underside_eV": 4.269, "vacuum_level_change_on_adding_sheet_eV": 0.938, "rigid_work_of_separation_J_per_m2": 1.106, "spacing_between_outer_planes_A": 2.243}, "largest_force_eV_per_A": 0.021, "structure_from_learned_potential": {"cell_A": [[7.356, 0.0, 0.0], [-3.678, 6.371, 0.0], [0.0, 0.0, 27.541]], "symbols": ["Zr", "S", "S", "Zr", "S", "S", "Zr", "S", "S", "Zr", "S", "S", "Al", "Al", "Al", "Au", "Au", "Au", "Al", "Al", "Al", "Al", "Al", "Al", "Au", "Au", "Au", "Al", "Al", "Al", "Al", "Al", "Al", "Au", "Au", "Au", "Al", "Al", "Al"], "positions_A": [[6.121, -0.014, 19.116], [6.137, 2.122, 20.532], [7.948, 0.994, 17.552], [4.293, 3.206, 19.118], [4.296, 5.331, 20.541], [6.21, 4.254, 17.553], [9.814, -0.0, 19.109], [9.834, 2.113, 20.541], [11.61, 1.121, 17.553], [7.995, 3.178, 19.117], [7.957, 5.297, 20.539], [9.815, 4.245, 17.641], [0.06, 0.107, 15.322], [3.748, 2.012, 15.319], [-0.126, 4.235, 15.317], [2.455, 4.24, 14.663], [-1.225, 6.364, 14.459], [-1.223, 2.116, 14.454], [1.246, 2.147, 13.746], [-2.486, 4.24, 13.746], [1.244, 6.334, 13.746], [2.452, 4.247, 11.929], [-1.226, 6.371, 11.929], [-1.226, 2.124, 11.929], [1.226, 2.124, 11.124], [-2.452, 4.247, 11.124], [1.226, 6.371, 11.124], [0.0, 0.0, 10.213], [3.678, 2.124, 10.213], [0.0, 4.247, 10.213], [1.226, 2.124, 8.521], [-2.452, 4.247, 8.521], [4.904, 0.0, 8.521], [0.0, 0.0, 7.591], [3.678, 2.124, 7.591], [0.0, 4.247, 7.591], [2.452, 4.247, 7.0], [-1.226, 6.371, 7.0], [-1.226, 2.124, 7.0]]}, "structure_after_dft": {"cell_A": [[7.356, 0.0, 0.0], [-3.678, 6.371, 0.0], [0.0, 0.0, 27.541]], "symbols": ["Zr", "S", "S", "Zr", "S", "S", "Zr", "S", "S", "Zr", "S", "S", "Al", "Al", "Al", "Au", "Au", "Au", "Al", "Al", "Al", "Al", "Al", "Al", "Au", "Au", "Au", "Al", "Al", "Al", "Al", "Al", "Al", "Au", "Au", "Au", "Al", "Al", "Al"], "positions_A": [[6.124, -0.026, 19.088], [6.131, 2.118, 20.482], [7.923, 0.973, 17.508], [4.277, 3.196, 19.089], [4.299, 5.328, 20.505], [6.227, 4.243, 17.508], [9.809, -0.005, 19.067], [9.826, 2.101, 20.505], [11.599, 1.14, 17.508], [7.991, 3.184, 19.087], [7.946, 5.297, 20.504], [9.809, 4.242, 17.615], [0.055, 0.096, 15.291], [3.737, 2.023, 15.292], [-0.113, 4.242, 15.291], [2.452, 4.244, 14.649], [-1.226, 6.367, 14.421], [-1.226, 2.12, 14.434], [1.246, 2.162, 13.795], [-2.499, 4.241, 13.795], [1.252, 6.329, 13.795], [2.452, 4.247, 11.878], [-1.226, 6.371, 11.878], [-1.226, 2.124, 11.878], [1.226, 2.124, 11.168], [-2.452, 4.247, 11.168], [1.226, 6.371, 11.168], [0.0, 0.0, 10.296], [3.678, 2.124, 10.296], [0.0, 4.247, 10.296], [1.226, 2.124, 8.51], [-2.452, 4.247, 8.51], [4.904, 0.0, 8.51], [0.0, 0.0, 7.705], [3.678, 2.124, 7.705], [0.0, 4.247, 7.705], [2.452, 4.247, 7.006], [-1.226, 6.371, 7.006], [-1.226, 2.124, 7.006]]}}, {"contact_thickness": "12 planes", "contact_strains": [0.0017, 0.0017], "area_A2": 46.86, "weight": 0.5, "values": {"electron_barrier_eV": 0.348, "hole_barrier_eV": 1.638, "work_function_of_slab_underside_eV": 4.424, "vacuum_level_change_on_adding_sheet_eV": 0.825, "rigid_work_of_separation_J_per_m2": 0.935, "spacing_between_outer_planes_A": 2.269}, "largest_force_eV_per_A": 0.007, "structure_from_learned_potential": {"cell_A": [[7.356, 0.0, 0.0], [-3.678, 6.371, 0.0], [0.0, 0.0, 31.027]], "symbols": ["Zr", "S", "S", "Zr", "S", "S", "Zr", "S", "S", "Zr", "S", "S", "Al", "Al", "Al", "Au", "Au", "Au", "Al", "Al", "Al", "Al", "Al", "Al", "Au", "Au", "Au", "Al", "Al", "Al", "Al", "Al", "Al", "Au", "Au", "Au", "Al", "Al", "Al", "Al", "Al", "Al", "Au", "Au", "Au", "Al", "Al", "Al"], "positions_A": [[6.125, -0.023, 22.603], [6.141, 2.113, 24.019], [7.952, 0.985, 21.039], [4.297, 3.196, 22.606], [4.301, 5.322, 24.026], [6.214, 4.245, 21.038], [9.818, -0.01, 22.594], [9.838, 2.103, 24.027], [11.614, 1.112, 21.039], [7.998, 3.17, 22.604], [7.961, 5.289, 24.025], [9.82, 4.236, 21.128], [0.063, 0.104, 18.81], [3.751, 2.004, 18.806], [-0.126, 4.229, 18.803], [2.457, 4.235, 18.159], [-1.223, 6.359, 17.941], [-1.221, 2.11, 17.936], [1.25, 2.145, 17.234], [-2.488, 4.235, 17.234], [1.248, 6.326, 17.234], [2.452, 4.247, 15.406], [-1.226, 6.371, 15.406], [-1.226, 2.124, 15.406], [1.226, 2.124, 14.61], [-2.452, 4.247, 14.61], [1.226, 6.371, 14.61], [0.0, 0.0, 13.705], [3.678, 2.124, 13.705], [0.0, 4.247, 13.705], [1.226, 2.124, 11.996], [-2.452, 4.247, 11.996], [4.904, 0.0, 11.996], [0.0, 0.0, 11.113], [3.678, 2.124, 11.113], [0.0, 4.247, 11.113], [2.452, 4.247, 10.227], [-1.226, 6.371, 10.227], [-1.226, 2.124, 10.227], [7.356, 0.0, 8.521], [3.678, 2.124, 8.521], [0.0, 4.247, 8.521], [2.452, 4.247, 7.592], [-1.226, 6.371, 7.592], [-1.226, 2.124, 7.592], [1.226, 2.124, 7.0], [-2.452, 4.247, 7.0], [4.904, 0.0, 7.0]]}, "structure_after_dft": {"cell_A": [[7.356, 0.0, 0.0], [-3.678, 6.371, 0.0], [0.0, 0.0, 31.027]], "symbols": ["Zr", "S", "S", "Zr", "S", "S", "Zr", "S", "S", "Zr", "S", "S", "Al", "Al", "Al", "Au", "Au", "Au", "Al", "Al", "Al", "Al", "Al", "Al", "Au", "Au", "Au", "Al", "Al", "Al", "Al", "Al", "Al", "Au", "Au", "Au", "Al", "Al", "Al", "Al", "Al", "Al", "Au", "Au", "Au", "Al", "Al", "Al"], "positions_A": [[6.132, -0.029, 22.59], [6.135, 2.115, 23.99], [7.927, 0.978, 21.014], [4.279, 3.188, 22.591], [4.307, 5.326, 24.001], [6.223, 4.235, 21.014], [9.813, -0.009, 22.556], [9.829, 2.092, 24.002], [11.61, 1.131, 21.014], [7.993, 3.184, 22.59], [7.946, 5.297, 24.002], [9.813, 4.238, 21.12], [0.052, 0.093, 18.771], [3.74, 2.027, 18.772], [-0.108, 4.237, 18.772], [2.454, 4.243, 18.084], [-1.224, 6.366, 17.904], [-1.224, 2.119, 17.909], [1.246, 2.156, 17.24], [-2.49, 4.24, 17.24], [1.251, 6.333, 17.24], [2.452, 4.247, 15.368], [-1.226, 6.371, 15.368], [-1.226, 2.124, 15.368], [1.226, 2.124, 14.604], [-2.452, 4.247, 14.604], [1.226, 6.371, 14.604], [0.0, 0.0, 13.753], [3.678, 2.124, 13.753], [0.0, 4.247, 13.753], [1.226, 2.124, 11.959], [-2.452, 4.247, 11.959], [4.904, 0.0, 11.959], [0.0, 0.0, 11.155], [3.678, 2.124, 11.155], [0.0, 4.247, 11.155], [2.452, 4.247, 10.298], [-1.226, 6.371, 10.298], [-1.226, 2.124, 10.298], [7.356, 0.0, 8.529], [3.678, 2.124, 8.529], [0.0, 4.247, 8.529], [2.452, 4.247, 7.695], [-1.226, 6.371, 7.695], [-1.226, 2.124, 7.695], [1.226, 2.124, 7.016], [-2.452, 4.247, 7.016], [4.904, 0.0, 7.016]]}}], "notes_on_the_results": {"notes": ["the sheet is chemically bound, by over 1 J/m², so mixed states may lie in its gap, and the barriers only say where the free sheet's edges would lie"]}, "run_times": ["starting structure from the learned potential PET-MAD, 2 runs (39 to 48 atoms): 29 to 33 s each on 16 vCPUs (AMD EPYC).", "r²SCAN+rVV10 relaxation in our DFT code, 2 runs (39 to 48 atoms): 107 to 176 s each on 16 vCPUs (AMD EPYC).", "r²SCAN+rVV10 single point in our DFT code, 2 runs (39 to 48 atoms): 73 to 116 s each on 16 vCPUs (AMD EPYC).", "r²SCAN+rVV10 single points on the whole and its two parts in our DFT code, 2 runs (39 to 48 atoms): 105 to 122 s each on 16 vCPUs (AMD EPYC, Intel Xeon).", "single point in r²SCAN+rVV10, in our DFT code, 2 runs (27 to 36 atoms): 42 to 64 s each on 8 vCPUs (AMD EPYC)."]}